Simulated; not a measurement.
{"formula": "LuYTe3", "space_group": "C2", "property": "orbital make-up of the electronic states", "method": {"name": "r²SCAN+rVV10, with Löwdin's projections of the states", "program": "our DFT code", "known_error": "In our tests on 61 crystals, our DFT code and VASP agreed within 0.05 eV on a centre and 1 point on a share nine times in ten, but another choice of orbitals often changes a share by 10 to 60% of itself, and typically moves a centre by 0.1 eV, or by 0.3 for an early metal's d and 0.7 for a metal's p."}, "notes": ["Our DFT code projects the states on free atoms' orbitals, made orthogonal by Löwdin's method, and our own script averages over energy, so counts and shares are approximate.", "A shell's centre is the mean energy of the middle 80% of its filled states, over all its element's atoms, and its marks are the means around their 10% and 90% points. Its count includes its share of the bonds, so a formally empty shell has one too.", "Energies are from the valence-band top, and states are counted down to −12 eV, or −17 for Lu 5d, Y 4d, Te 5s and Te 5p. A shell may have gaps between its marks, so its centre is a mean and needn't be a level. Weight in a distant band can pull a mark far out, and the centre too.", "The shares of the highest filled and the lowest empty state are means over any states that are degenerate with them. Those within 0.3 eV can differ, since a flatter band nearby can outweigh that state.", "The rest of the states lies in shells that aren't named, such as most elements' outer s, or in no orbital, as between the atoms. Most metals' empty p shells aren't projected on, so their neighbours' counts and shares take in part of that weight.", "The d shells of Lu and Y are wide enough to take in part of the neighbours' states, so their weight in the filled states can be too high.", "r²SCAN puts Lu's filled 4f levels too high, so their centre is too shallow.", "These states are calculated without spin–orbit coupling, which would split Lu 4f and Te 5p.", "The remaining notes are on the crystal's structure and ground state.", "Without spin–orbit coupling, a narrow gap in r²SCAN+rVV10 of a compound of Sb, Te, Hg or Tl can be too wide as well as too narrow.", "With spin–orbit coupling a gap in r²SCAN+rVV10 is usually too narrow, so it needn't be nearer the real one than the gap without."], "structure": {"cell": {"a": 7.408, "b": 12.874, "c": 7.47, "beta": 109.28}, "sites": [["Lu", "2a", 0, 0, 0], ["Lu", "2a", 0, 0.3351, 0], ["Y", "2a", 0, 0.6657, 0], ["Y", "2b", 0, 0.502, 0.5], ["Te", "4c", 0.2429, 0.1667, 0.2484], ["Te", "4c", 0.2465, 0.9972, 0.7482], ["Te", "4c", 0.2494, 0.335, 0.7525]], "relaxed_in": "r²SCAN+rVV10", "starting_structure": "a calculated one from the Alexandria database"}, "values": {"filled_shells": {"Lu 5d": {"electrons_per_atom": 2.0, "centre_eV": null, "lower_mark_eV": null, "upper_mark_eV": -1.3}, "Lu 4f": {"electrons_per_atom": 14.0, "centre_eV": -5.1, "lower_mark_eV": -5.1, "upper_mark_eV": -5.1}, "Y 4d": {"electrons_per_atom": 1.9, "centre_eV": null, "lower_mark_eV": null, "upper_mark_eV": -1.2}, "Te 5s": {"electrons_per_atom": 1.7, "centre_eV": -10.63, "lower_mark_eV": -11.1, "upper_mark_eV": -9.5}, "Te 5p": {"electrons_per_atom": 4.6, "centre_eV": -2.18, "lower_mark_eV": -3.6, "upper_mark_eV": -0.9}}, "shares_within_0.3_eV_of_the_valence_band_top_percent": {"Te 5p": 92, "Y 4d": 3, "Lu 5d": 2, "the rest": 2}, "shares_within_0.3_eV_of_the_conduction_band_bottom_percent": {"Y 4d": 51, "Lu 5d": 37, "Te 5p": 7, "the rest": 5}, "shares_of_the_highest_filled_state_percent": {"Te 5p": 98, "the rest": 1}, "shares_of_the_lowest_empty_state_percent": {"Y 4d": 52, "Lu 5d": 39, "Te 5p": 4, "the rest": 5}}, "ground_state": {"method": "r²SCAN+rVV10", "program": "our DFT code", "energy_above_hull_meV_per_atom": 0, "magnetic_order": "none"}, "notes_on_the_results": {"notes": ["Part of Lu 5d lies far down, among the s bands, which pull its lower mark down to −10.4 eV, and can pull its centre too, which comes out at −3.12 eV, so neither is given as a value.", "Part of Y 4d lies far down, among the s bands, which pull its lower mark down to −9.0 eV, and can pull its centre too, which comes out at −2.84 eV, so neither is given as a value."]}, "run_times": {"this_property": ["Our DFT code, r²SCAN+rVV10 single point with density of states (10 atoms, 100 k-points, 648-point k-mesh for the density of states): 52 s on 16 vCPUs (AMD EPYC)."]}}